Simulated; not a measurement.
{"step": "As–H → bare As + H in a nearby bond", "site": "a dangling bond on As, backed by two Ga and one As", "place": "1.6 Å into the GaAs from interface 2, the lower As-terminated (001) face of GaAs under Al₂O₃", "stack": "Al₂O₃ on As-terminated GaAs(001)", "series": ["H that leaves one passivated site, to end in a nearby bond (at H108, a dangling bond on As, backed by two Ga and one As) in a stack of Al₂O₃ on As-terminated GaAs(001), by the charge", "the step X–H → bare X + H in a nearby bond (X is the site's own atom), at the dangling bonds in a stack of Al₂O₃ on As-terminated GaAs(001)"], "model": "The clean cell has 242 atoms and is 11.3 × 11.3 Å in the plane. It repeats 19 Å of GaAs and 12 Å of amorphous Al₂O₃, with no vacuum. The cell is a periodic stack of 19 Å of GaAs(001), at its own r²SCAN lattice in the plane, and 12 Å of amorphous Al₂O₃, of about 3.1 g/cm³. The channel's two faces have 12 As–Al and 4 As–H bonds, and 4 As–As between their own atoms. The film has just enough oxygen to close every shell. The learned potentials NEP89 and PET-MAD melted the film and cooled it over about 110 ps, with restraints that kept the faces' chosen bonds, the layers and a small dipole, and kept it from crystallising. It was chosen from several such quenches for a clean gap and a weak field in the channel, in r²SCAN. r²SCAN made and undid 24 defects in it, to let it settle, and relaxed its atoms and its period. A real interface has many local structures, and this is only one model. Its faces' As was allowed to bond to the film's metal but not to O, which sets a large dipole. Eight As atoms there are threefold. In HSE06 the film's bands, and probably its defects' levels with them, lie 1.0 eV lower against the channel than on a cation-terminated (001) face, and the barrier for electrons is 0.4 eV in place of 1.4. Measured barriers are nearer the latter.", "method": "Plane-wave PAW DFT in our DFT code, with waves that fade out about a cutoff of 510 eV and end at 561, the one k-point (¼, ¼, ¼) and 0.01 eV of Gaussian smearing. A model of springs sketched routes for this step, with its possible partners and the sides from which they meet. A learned potential followed those, and proposed 4 routes. The meta-GGA r²SCAN took a single point at each one's top, and relaxed the ends of each, with all atoms free in a fixed lattice. It ran a climbing-image nudged elastic band of five inner images on 3 of them, and the one with about the lowest top is given, with a preference for the named bonds and for low ends. The screened hybrid HSE06 then relaxed that route's ends and band again. The values in the double range-separated hybrid HISS are single points on HSE06's structures. The values in the GGA RPBE are single points on r²SCAN's structures. The periodic images of each stage's fitted dipole are removed by this study's own model of layered dielectrics. Every functional's start, top and end were solved with a search for lower electronic states. This is one step at one site of one model, and another mechanism can be lower. The energies have no vibrations, tunnelling or temperature.", "known_errors": "Against 10 measured activation energies of H₂'s reaction with dangling bonds and of the H's loss, with zero-point terms, HSE06 was 0.35 eV off on average (16% of their size). That missed our marks, but beat predicting no change between like cases. The others' mean misses were: HISS 0.36 eV (17%), r²SCAN 0.39 eV (18%). At the Si and Ge of a channel, its barriers counted from H₂ in the gas were on average 0.33 eV too low (21%), and its energies to free an H atom 0.48 eV too high (18%). Some of the measured barriers count from H₂ dissolved in the oxide, which could move that first error by 0.1 eV (6%) either way. Those are all in Si, SiGe, SiC or SiO₂, and no other material's, passivant's or step's energy was checked. In 162 cases drawn at random, a wider search from another seed found a top over 0.1 eV lower in r²SCAN for 11, by up to 1.05 eV (65% of its barrier). In 124 cases, VASP's r²SCAN barrier on the same structures differed by 0.01 eV on average (0.9%).", "notes": ["In HSE06 and r²SCAN H243 ends on As2 alone, and not midway in a bond."], "conventions": "The reaction energy is the end's less the start's. Each is this route's own local minimum, with the reactants or the products side by side, and their lowest form can lie well under it. Atoms keep their numbers in the clean stack, but for added ones and the site's own H, which follow those, and z runs across the layers. Each near atom is given in one periodic image, so a bond may cross the cell's edge. An IAO charge is an atom's charge in our DFT code's intrinsic atomic orbitals.", "bonds_in_HSE06": {"broken": ["As5–H243"], "formed": ["As2–H243"]}, "barrier_eV": {"HSE06": 1.25, "HISS": 1.45, "r²SCAN": 1.19, "RPBE": 1.01}, "reverse_barrier_eV": {"HSE06": 1.71, "HISS": 1.94, "r²SCAN": 1.61, "RPBE": 1.42}, "reaction_energy_eV": {"HSE06": -0.46, "HISS": -0.49, "r²SCAN": -0.43, "RPBE": -0.4}, "agreement_of_the_functionals": {"spread_of_the_barrier": "0.44 eV, or 35% of HSE06's barrier", "all_give_the_reaction_energy_one_sign": true}, "paths": {"HSE06": {"distance_along_it_angstrom": [0.0, 1.2, 2.54, 3.83, 5.05, 6.22, 7.38], "uncorrected_energy_eV": [0.0, 0.49, 0.42, 1.25, 0.05, -0.2, -0.46], "lengths_angstrom": {"As2–Ga13": [2.45, 2.46, 2.42, 2.65, 3.25, 2.9, 2.61], "As2–H243": [4.39, 3.59, 3.31, 2.11, 1.55, 1.53, 1.52], "As5–H243": [1.51, 1.51, 1.54, 1.99, 3.14, 3.92, 4.74], "Ga13–H243": [3.37, 2.77, 2.06, 1.78, 2.13, 2.5, 3.01]}}, "r²SCAN": {"distance_along_it_angstrom": [0.0, 1.2, 2.69, 3.97, 5.1, 6.41, 7.42], "uncorrected_energy_eV": [0.0, 0.44, 0.4, 1.19, 0.08, -0.22, -0.43], "lengths_angstrom": {"As2–Ga13": [2.45, 2.47, 2.41, 2.65, 3.21, 2.84, 2.61], "As2–H243": [4.39, 3.63, 3.29, 2.13, 1.56, 1.52, 1.52], "As5–H243": [1.51, 1.51, 1.54, 2.0, 3.08, 3.98, 4.7], "Ga13–H243": [3.38, 2.78, 1.99, 1.77, 2.09, 2.53, 2.99]}}}, "hydrogen's_vibrations_in_r²SCAN": {"moving_atoms_with_all_others_held": ["H243"], "harmonic_modes_per_cm": {"start": [477, 592, 2162], "top": ["981i", 602, 1178], "end": [569, 675, 2127]}, "zero_point_energy_to_add_eV": {"barrier": {"H": -0.09, "D": -0.064}, "reverse_barrier": {"H": -0.099, "D": -0.07}, "reaction_energy": {"H": 0.009, "D": 0.006}}}, "rates": {"about": "Estimates as (kT/h) exp(−barrier/kT), with any zero-point term above, and with no entropy or tunnelling. They are for atoms that already lie as at that end, so the supply of a reactant isn't in them. A barrier under 0.15 eV has none, nor has a path with no top between its ends, or an end that is held or that lies over a dip. The isotope ratio is from the harmonic partition functions of the modes above. An error of 0.1 eV is a factor of 18 at 125 °C, and of 6 at 400 °C.", "forward at 125 °C": {"log10_per_second": {"HSE06": -1.8, "HISS": -4.3, "r²SCAN": -1.0, "RPBE": 1.3}, "spread_in_decades": 5.6, "rate_over_that_with_D_for_every_moving_H": 2.4}, "forward at 400 °C": {"log10_per_second": {"HSE06": 4.5, "HISS": 3.0, "r²SCAN": 4.9, "RPBE": 6.3}, "spread_in_decades": 3.3, "rate_over_that_with_D_for_every_moving_H": 1.8}, "reverse at 125 °C": {"log10_per_second": {"HSE06": -7.5, "HISS": -10.4, "r²SCAN": -6.2, "RPBE": -3.8}, "spread_in_decades": 6.6, "rate_over_that_with_D_for_every_moving_H": 2.5}, "reverse at 400 °C": {"log10_per_second": {"HSE06": 1.1, "HISS": -0.6, "r²SCAN": 1.8, "RPBE": 3.3}, "spread_in_decades": 3.9, "rate_over_that_with_D_for_every_moving_H": 1.8}}, "electrons_in_HSE06": {"gap of GaAs, eV": 1.25, "start": {"iao_charges": {"H243": -0.04, "As5": 0.18, "As2": -0.38, "Ga13": 0.09}}, "top": {"iao_charges": {"H243": 0.08, "As5": -0.06, "As2": -0.35, "Ga13": 0.14}, "localised orbitals over the valence edge of GaAs": [{"eV": 1.28, "spin": "both", "filling": 0.0, "largest_shares": {"As2": 0.09, "H243": 0.08, "As5": 0.08, "As1": 0.07}}]}, "end": {"iao_charges": {"H243": 0.03, "As5": -0.09, "As2": -0.15, "Ga13": 0.11}}}, "ends_in_HSE06": {"start": [{"atom": "H243", "bonds_angstrom": {"As5": 1.513}}, {"atom": "As5", "bonds_angstrom": {"H243": 1.513, "As4": 2.453, "Ga14": 2.524, "Ga13": 2.548}, "bond_angles_degrees": [100.6, 106.6, 107.2, 108.0, 109.7, 122.6]}, {"atom": "As2", "bonds_angstrom": {"Al154": 2.437, "Ga12": 2.44, "Ga13": 2.448}, "bond_angles_degrees": [99.0, 99.3, 125.3]}, {"atom": "Ga13", "bonds_angstrom": {"As2": 2.448, "As21": 2.472, "As18": 2.491, "As5": 2.548}, "bond_angles_degrees": [86.0, 102.7, 106.2, 110.8, 114.5, 128.3]}], "end": [{"atom": "H243", "bonds_angstrom": {"As2": 1.517}}, {"atom": "As5", "bonds_angstrom": {"As4": 2.482, "Ga13": 2.483, "Ga14": 2.491}, "bond_angles_degrees": [98.4, 101.7, 102.6]}, {"atom": "As2", "bonds_angstrom": {"H243": 1.517, "Ga12": 2.46, "Al154": 2.472, "Ga13": 2.607}, "bond_angles_degrees": [87.1, 89.8, 94.0, 106.1, 114.4, 139.6]}, {"atom": "Ga13", "bonds_angstrom": {"As18": 2.449, "As21": 2.469, "As5": 2.483, "As2": 2.607}, "bond_angles_degrees": [98.2, 102.4, 107.8, 113.6, 115.2, 119.6]}]}, "near_atoms_in_HSE06_angstrom": {"start": {"H243": [1.47, -1.45, -0.78], "Ga13": [-0.09, 0.49, 1.5], "As5": [1.09, -1.61, 0.67], "As2": [-1.84, 1.32, 0.02], "O130": [0.86, 0.07, -2.65], "Al209": [-0.92, -0.46, -2.89], "As4": [-0.61, -3.38, 0.5], "O235": [-0.23, -2.1, -2.63], "As18": [-1.34, -1.03, 3.03], "Al154": [-1.47, 2.63, -2.01], "Al179": [1.57, -1.73, -2.99], "As21": [1.61, 1.78, 2.75], "O143": [0.29, 3.01, -2.23], "O148": [-1.6, 1.29, -3.22], "O158": [-2.71, -0.97, -2.56], "Al224": [-0.62, -3.65, -1.89], "Ga14": [3.11, -2.59, 1.83], "Ga12": [-2.76, 3.08, 1.44], "Ga16": [3.12, 3.1, 1.14], "O240": [3.43, -1.85, -2.52], "O198": [1.74, -3.66, -2.42], "Al211": [3.42, -3.47, -1.68], "Al185": [0.74, 4.72, -1.89], "As23": [1.68, -3.99, 3.2], "O196": [-4.3, 2.03, -2.5], "As20": [-1.23, 4.54, 2.8], "Ga15": [0.43, -5.36, 1.63], "As7": [2.09, 5.14, 0.06]}, "top, those over 0.1 Å from the start": {"H243": [0.0, 0.0, 0.0], "Ga13": [0.09, 0.35, 1.74], "As5": [1.17, -1.59, 0.22], "As2": [-1.74, 1.2, 0.02], "Al179": [1.53, -1.72, -2.89], "As21": [1.7, 1.83, 2.78], "Ga14": [3.03, -2.43, 1.77]}, "end, those over 0.1 Å from the start": {"H243": [-0.08, 2.89, 0.34], "Ga13": [0.2, 0.15, 1.56], "As5": [1.23, -1.66, 0.21], "As2": [-1.21, 1.88, 0.21], "Al154": [-1.48, 2.68, -2.11], "Al179": [1.53, -1.71, -2.86], "O143": [0.26, 3.04, -2.35], "O158": [-2.73, -0.93, -2.47], "Ga14": [3.0, -2.49, 1.76], "Ga12": [-2.78, 3.2, 1.57], "As20": [-1.21, 4.6, 2.88]}}, "other_routes_in_r²SCAN": ["Its top lies 0.23 eV under the given one's, and in it As5–As6 also breaks.", "Its top lies 0.00 eV over the given one's."], "run_times": ["r²SCAN relaxation in our DFT code (242 atoms): 146 s on 16 vCPUs (AMD EPYC).", "r²SCAN single point with a search for lower states in our DFT code, 4 runs (242 atoms): 100 to 176 s each on 32 vCPUs (AMD EPYC).", "sketches of the reaction's routes from a model of springs: 4 s on 2 vCPUs (AMD EPYC).", "searches for saddles and their ends with a learned potential, and not DFT (242 atoms): 39 s on one shared H100.", "r²SCAN single point in our DFT code, 4 runs (242 atoms): 99 to 161 s each on 16 vCPUs (AMD EPYC 9755, Intel Xeon 6975P-C).", "r²SCAN relaxation of a reaction's end in our DFT code, 8 runs (242 atoms): 125 to 441 s each on 16 vCPUs (AMD EPYC, AMD EPYC 9755, Intel Xeon).", "r²SCAN elastic band in our DFT code, 3 runs (242 atoms): 1,139 to 2,036 s each on 32 vCPUs (AMD EPYC 9755).", "HSE06 relaxation in our DFT code (242 atoms): 32 s on one H200.", "HSE06 single point with a search for lower states in our DFT code (242 atoms): 48 s on one H200.", "HSE06 relaxation of a reaction's end in our DFT code, 2 runs (242 atoms): 221 to 387 s each on 32 vCPUs (AMD EPYC, Intel Xeon).", "HSE06 elastic band in our DFT code (242 atoms): 110 s on one H100.", "HSE06 single point with a search for lower states in our DFT code, 3 runs (242 atoms): 46 to 47 s each on one H100.", "HISS single point with a search for lower states in our DFT code, 3 runs (242 atoms): 61 to 62 s each on one H100.", "HISS single point with a search for lower states in our DFT code (242 atoms): 74 s on one H200.", "RPBE single point with a search for lower states in our DFT code, 4 runs (242 atoms): 94 to 275 s each on 32 vCPUs (AMD EPYC, Intel Xeon).", "r²SCAN displacements of hydrogen in our DFT code, 3 runs (242 atoms): 422 to 512 s each on 16 vCPUs (AMD EPYC 9755, Intel Xeon, Intel Xeon 6975P-C)."]}